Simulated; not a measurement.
{"formula": "SrAg4As2", "space_group": "P4_2/mnm", "property": "electric field gradients and quadrupole couplings", "method": {"name": "r²SCAN", "program": "dft", "known_error": "In our tests on 74 crystals, 83 quadrupole couplings of various elements lay typically 10% from the measured ones, and within 25% four times in five, though small ones can be far off."}, "notes": ["The gradients are for atoms at rest. Vzz is the tensor's principal value of largest size. A coupling is the size of eQVzz/h, for the isotope's tabulated quadrupole moment Q (Stone, IAEA, INDC(NDS)-0833, 2021)."], "caution": "Some of these results are doubtful; see the notes after them.", "values": {"sites": {"Sr": {"Vzz_1e21_V_per_m2": -2.03, "asymmetry": 0.59, "isotope": "87Sr", "quadrupole_coupling_size_MHz": 15.0, "highest_NQR_line_MHz": 2.43}, "Ag": {"Vzz_1e21_V_per_m2": 5.39, "asymmetry": 0.25}, "As": {"Vzz_1e21_V_per_m2": -16.8, "asymmetry": 0.53, "Vzz_axis": "at right angles to c", "isotope": "75As", "quadrupole_coupling_size_MHz": 126, "highest_NQR_line_MHz": 66.1}}}, "structure": {"cell": {"a": 8.156, "c": 4.34}, "sites": [["Sr", "2a", 0, 0, 0], ["Ag", "8i", 0.1593, 0.5869, 0], ["As", "4f", 0.2832, 0.2832, 0]], "relaxed_in": "r²SCAN", "starting_structure": "a calculated one from the Alexandria database"}, "ground_state": {"method": "r²SCAN", "program": "dft", "energy_above_hull_meV_per_atom": 7, "magnetic_order": "none"}, "notes_on_the_results": {"notes": ["By Löwdin's projections, As's p orbital along the axis of Vzz holds 1.52 electrons, and the two across it 1.33 each on average. These counts move charge from anions to cations, so they compare only between sites with like neighbours, and to about 0.03 electron. In our tests an imbalance of under 0.2 electron followed the gradient poorly.", "At Sr and Ag, a coarser mesh of k-points may change the gradient by up to a quarter, or by 0.04 × 10²¹ V/m² where it is small.", "The remaining notes are on the crystal's structure and ground state.", "Learned potentials relaxed some other structures of this formula and put them higher, and DFT didn't calculate them, so one may still be lower."]}, "run_times": {"this_property": ["r²SCAN single point with electric field gradients (14 atoms, 648 k-points): 17 s on 16 vCPUs (Intel Xeon).", "r²SCAN single point with electric field gradients (14 atoms, 300 k-points): 25 s on 4 vCPUs (AMD EPYC).", "r²SCAN single point (14 atoms, 300 k-points): 38 s on 4 vCPUs (AMD EPYC).", "Together these used 8.7 vCPU-minutes."]}}